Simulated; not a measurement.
{"formula": "C16H14CdN4O2Se2", "space_group": "P2_1/c", "property": "relaxed structure and formation energy", "method": {"name": "r²SCAN+rVV10", "program": "dft", "known_error": "On molecular and organic crystals with hydrogen in our tests, none with a Hubbard U, it put 14 formation energies 0.1 eV per atom below their measured enthalpies, and made volumes 5% too small, on average. Its competing phases and elements may have used any of our builds. Put on one zero, their energies agreed within 0.13 meV per atom in nine of ten, but about one magnetic run in fifty ended in another state."}, "notes": ["The hull is built from a list of measured and predicted phases of these elements, in the same method. Most of those were relaxed by a learned potential and then loosely by DFT, which in a few left the potential's cell as it was.", "The formation energy leaves out zero-point energy, which matters with so much hydrogen.", "An organic compound can lie far above the hull and still keep, since its bonds change only over high barriers.", "The groups are judged by their atoms' distances, and leave out bonds to metals.", "A label such as C1 counts that element's sites, in the structure's order.", "Our list of phases has no other structure of this formula, so none was compared.", "The gap in r²SCAN+rVV10 is typically 20 to 30% too narrow, by our tests."], "values": {"formation_energy_eV_per_atom": -0.08, "energy_above_hull_meV_per_atom": 259, "cohesive_energy_eV_per_atom": 4.89, "band_gap_eV": 2.62, "gap_is_direct": false, "least_direct_gap_eV": 2.69, "density_g_per_cm3": 2.08, "volume_Å3_per_atom": 11.56, "magnetic_order": "none", "covalent_groups_of_non_metals_per_formula_unit": {"C7H7NO": 2, "CNSe": 2}, "dimensions_of_bonding": 1, "is_polar": false, "nearest_neighbours_Å": {"C–H": 1.08, "C–N": 1.17, "C–O": 1.22, "C–C": 1.38, "C–Se": 1.79, "Cd–N": 2.32}, "neighbours": {"Cd": "4 N (2 at 2.32 and 2 at 2.39 Å) and 2 Se at 2.82 Å [CdN₄Se₂ octahedron, angles 87 to 93°]", "C1 and C3": "1 H at 1.08 Å and 2 C at 1.38 to 1.39 Å (C–C–C 119°)", "C2 and C4": "1 H at 1.08 Å, 1 N at 1.34 Å and 1 C at 1.39 Å (N–C–C 123°)", "C5": "3 H at 1.09 Å and 1 C at 1.50 Å", "C6": "3 C (2 at 1.39 and 1 at 1.49 Å)", "C7": "1 O at 1.22 Å and 2 C at 1.49 and 1.50 Å", "C8": "1 N at 1.17 Å and 1 Se at 1.79 Å (N–C–Se 178°)", "O": "1 C at 1.22 Å", "N1": "2 C at 1.34 Å (118° apart) and 1 Cd at 2.39 Å", "N2": "1 C at 1.17 Å and 1 Cd at 2.32 Å (C–N–Cd 155°)", "H1, H2, H3, H4, H5, H6 and H7": "1 C at 1.08 to 1.09 Å", "Se": "1 C at 1.79 Å and 1 Cd at 2.82 Å (C–Se–Cd 94°)"}, "lowest_mixture_of_other_formulas": [{"formula": "C", "share_of_atoms": 0.395}, {"formula": "NH4CH2O2N", "space_group": "Ibam", "share_of_atoms": 0.169, "formation_energy_eV_per_atom": -0.731, "structure_is_from": "the Materials Project"}, {"formula": "NH3", "space_group": "P2_13", "share_of_atoms": 0.164, "formation_energy_eV_per_atom": -0.365, "structure_is_from": "the Materials Project"}, {"formula": "NH3·H2O", "space_group": "Pbca", "share_of_atoms": 0.144, "formation_energy_eV_per_atom": -0.675}, {"formula": "(NH4)2Se5", "space_group": "P2_1/c", "share_of_atoms": 0.077, "formation_energy_eV_per_atom": -0.278, "structure_is_by_analogy": true}, {"formula": "CdSe", "space_group": "P6_3mc", "share_of_atoms": 0.051, "formation_energy_eV_per_atom": -0.726, "structure_is_from": "the Materials Project"}], "energy_above_that_mixture_meV_per_atom": 259}, "structure": {"cell": {"a": 5.914, "b": 17.997, "c": 8.48, "beta": 92.59}, "sites": [["Cd", "2a", 0, 0, 0], ["C", "4e", 0.0051, 0.227, 0.2475], ["C", "4e", 0.0365, 0.6638, 0.343], ["C", "4e", 0.1943, 0.2285, 0.3491], ["C", "4e", 0.2815, 0.1056, 0.2636], ["C", "4e", 0.3054, 0.6036, 0.0205], ["C", "4e", 0.3367, 0.1668, 0.3582], ["C", "4e", 0.4592, 0.6697, 0.032], ["C", "4e", 0.493, 0.0672, 0.8521], ["O", "4e", 0.4219, 0.7255, 0.9536], ["N", "4e", 0.0985, 0.1039, 0.1649], ["N", "4e", 0.3256, 0.5626, 0.5877], ["H", "4e", 0.1112, 0.7267, 0.7641], ["H", "4e", 0.1826, 0.6606, 0.4247], ["H", "4e", 0.1522, 0.6182, 0.9515], ["H", "4e", 0.2367, 0.2233, 0.921], ["H", "4e", 0.2617, 0.583, 0.1361], ["H", "4e", 0.3864, 0.0561, 0.2656], ["H", "4e", 0.3914, 0.558, 0.9624], ["Se", "4e", 0.2191, 0.073, 0.7553]], "relaxed_in": "r²SCAN+rVV10", "before_relaxation": {"source": "a measured one from the Crystallography Open Database", "space_group": "P2_1/c", "cell": {"a": 5.945, "b": 18.723, "c": 8.755, "beta": 94.02}, "sites": [["Cd", "2a", 0, 0, 0], ["C", "4e", 0.0168, 0.2228, 0.2183], ["C", "4e", 0.0302, 0.6608, 0.3613], ["C", "4e", 0.2032, 0.225, 0.3206], ["C", "4e", 0.2729, 0.1042, 0.2585], ["C", "4e", 0.3185, 0.6032, 0.0206], ["C", "4e", 0.3348, 0.1645, 0.342], ["C", "4e", 0.4628, 0.6672, 0.0453], ["C", "4e", 0.4861, 0.0624, 0.852], ["O", "4e", 0.421, 0.7222, 0.9773], ["N", "4e", 0.093, 0.1014, 0.1566], ["N", "4e", 0.3333, 0.5561, 0.5928], ["H", "4e", 0.0757, 0.7374, 0.7966], ["H", "4e", 0.1548, 0.6602, 0.4317], ["H", "4e", 0.193, 0.6144, 0.9497], ["H", "4e", 0.2402, 0.2334, 0.8746], ["H", "4e", 0.264, 0.5884, 0.1163], ["H", "4e", 0.3604, 0.0633, 0.2736], ["H", "4e", 0.4049, 0.5653, 0.9798], ["Se", "4e", 0.2053, 0.0707, 0.7628]]}}, "measured": ["Measured at an unlisted temperature: a = 5.945 Å, b = 18.723 Å, c = 8.755 Å and β = 94.02° (Werner et al., Acta Crystallographica E, 2012; COD 2234544). The relaxed volume is 7.2% smaller. In the measured cell, the relaxed fractional coordinates put every atom but H within 0.29 Å of its measured place, and every H within 0.45 Å. A measured place of H is often rough, above all where it was found with X-rays, which hardly see H and put it too near the atom that it is bonded to."], "notes_on_the_results": {"notes": ["DFT reaches this structure both by itself and after a learned potential has taken the relaxation's first steps. No distortion of lower symmetry was looked for, except any that an order of spins or orbitals brings, so the crystal may be unstable against one.", "Its volume ends 7% smaller than in the measured structure from which it began. The calculation leaves out thermal and zero-point expansion.", "The strongest bonds, judged by their lengths, form chains, and the shortest contact between those is O–H at 2.39 Å. Between atoms other than H it is C–O at 3.10 Å.", "The formation energy is relative to hcp Cd, graphite, O₂ molecules, N₂ molecules, H₂ molecules and trigonal Se.", "No moments survive from a start with parallel spins.", "The band gap is indirect, from Γ to the zone-boundary point k = (0.5, 0, 0). The least direct gap lies at the zone-boundary point k = (0.5, 0, 0). Here k is in the reciprocal axes of the conventional cell."]}, "run_times": {"relaxation_and_ground_state": ["The learned potential PET-MAD, first guess at the structure, which DFT may not use (78 atoms): 56 s on 4 vCPUs (AMD EPYC).", "r²SCAN+rVV10 single point, 2 runs (78 atoms, 12 k-points, spin-polarised): 20 to 22 s each on 16 vCPUs (AMD EPYC).", "r²SCAN+rVV10 relaxation, 4 runs (78 atoms): from 31 s (8 k-points, 10 steps) to 62 s (12 k-points, 16 steps) on 16 vCPUs (AMD EPYC), summing to 2.8 min.", "r²SCAN+rVV10 single point with band energies, 2 runs (78 atoms, 12 k-points): 13 s (bands at 10 k-points) and 26 s (bands at 29 k-points) on 16 vCPUs (AMD EPYC).", "Together these used 70 vCPU-minutes."]}}